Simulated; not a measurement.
{"formula": "CsFeVF6", "space_group": "Imma", "property": "electric field gradients and quadrupole couplings", "method": {"name": "r²SCAN+U (U = 2.5 eV on Fe and 1 eV on V)", "program": "dft", "known_error": "In our tests on 74 crystals, none a known magnet or with a U, 83 quadrupole couplings lay typically 10% from the measured ones, but small ones can be far off, and in four salts with nearly degenerate d orbitals Fe's Mössbauer splittings were mostly 1.6 to 3 times too large."}, "notes": ["The gradients are for atoms at rest. Vzz is the tensor's principal value of largest size. A coupling is the size of eQVzz/h, for the isotope's tabulated quadrupole moment Q (Stone, IAEA, INDC(NDS)-0833, 2021). A site's number counts its element's sites in the structure's order.", "The gradients are those of the magnetic state, whose order, uneven filling of the orbitals or slight distortion can give a site a gradient or an asymmetry that the structure's symmetry forbids. Where it makes a site's atoms differ, the largest is given. An NQR line leaves out the hyperfine field of that order, which would split it.", "The remaining notes are on the crystal's structure and ground state.", "In our tests on five chlorides and bromides, the gap in r²SCAN with a U was up to 1.5 eV too narrow. We have tested no fluoride, whose gap may be several eV too narrow.", "r²SCAN+U can choose the wrong magnetic order, or give one to a crystal that really has none."], "caution": "The crystal's structure or ground state is in some doubt; see the notes after the results.", "values": {"sites": {"Cs": {"Vzz_1e21_V_per_m2": -0.63, "asymmetry": 0.38, "isotope": "133Cs", "quadrupole_coupling_size_MHz": 0.052, "highest_NQR_line_MHz": 0.011}, "Fe": {"Vzz_1e21_V_per_m2": 16.8, "asymmetry": 0.27}, "V": {"Vzz_1e21_V_per_m2": -8.43, "asymmetry": 0.11, "Vzz_axis": "towards a neighbouring F", "isotope": "51V", "quadrupole_coupling_size_MHz": 10.6, "highest_NQR_line_MHz": 2.27}, "F1": {"Vzz_1e21_V_per_m2": 6.25, "asymmetry": 0.52}, "F2": {"Vzz_1e21_V_per_m2": 8.55, "asymmetry": 0.3}, "F3": {"Vzz_1e21_V_per_m2": 6.62, "asymmetry": 0.47}}}, "structure": {"cell": {"a": 7.284, "b": 7.581, "c": 10.496}, "sites": [["Cs", "4e", 0, 0.25, 0.6287], ["Fe", "4c", 0.25, 0.25, 0.25], ["V", "4a", 0, 0, 0], ["F", "4e", 0, 0.25, 0.3281], ["F", "4e", 0, 0.25, 0.9413], ["F", "16j", 0.1875, 0.0427, 0.124]], "relaxed_in": "r²SCAN+U (U = 2.5 eV on Fe and 1 eV on V)", "starting_structure": "a calculated one from the Materials Project"}, "ground_state": {"method": "r²SCAN+U", "program": "dft", "energy_above_hull_meV_per_atom": 0, "magnetic_order": "antiferromagnetic"}, "notes_on_the_results": {"notes": ["Among the atoms of V, Vzz lies along 2 different directions.", "By Löwdin's projections, V's d orbitals hold 3.09 electrons, and dxy + dx²−y² − (dxz + dyz)/2 − dz² is −0.75, with z along the axis of Vzz. These counts move charge from anions to cations, so they compare only between sites with like neighbours, and to about 0.03 electron. A positive imbalance makes Vzz more positive, but uneven p orbitals, which aren't counted, often outweigh it.", "The remaining notes are on the crystal's structure and ground state.", "The electrons with a U may settle in several states, and this is the lowest that a search found in this cell."]}, "run_times": {"this_property": ["r²SCAN+U single point with electric field gradients (18 atoms, 5×5×5 k-mesh, spin-polarised): 68 s on 16 vCPUs (Intel Xeon).", "r²SCAN+U single point (18 atoms, 5×5×5 k-mesh, spin-polarised): 2.1 min on 16 vCPUs (Intel Xeon).", "Together these used 51 vCPU-minutes."]}}